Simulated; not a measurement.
{"series": "Permittivity and gap: perovskite SrTiO₃ with 1 M for Ti in 4 formula units, as a (111) film at +2% biaxial strain", "what_changes": "M", "about": "These values are gathered from the members' own records, and the series may have further members that aren't given here. A pair of members is compared in the methods that have both. The methods disagree on it if two put it in opposite orders, each by more than any stated margin, and it's otherwise too close to tell if one is within that margin. Signs are counted likewise. A percentage is null where the mean size is within the margin. Agreement between methods doesn't show that they're right.", "quantities": [{"quantity": "1000 over the static permittivity normal to the film", "methods_and_checks": ["DFT in VASP at 0 K, in small ordered cells, from structures that the learned potential PET-MAD proposed. Each functional has its own relaxations. A ferroelectric cell's permittivity is that of one frozen domain. So a dopant or strain that makes it more polar can lower it here, and yet raise it at room temperature, by bringing the Curie point nearer. No such permittivity has a check against measurements. Of the checks against measurements that bear on such cells, r²SCAN+rVV10 passed 2 and missed 4, as the members' records say. It missed the check of changes with doping and alloying. A doped cell is one arrangement in one shape of cell, either of which can decide the sign of a change. Undoped SrTiO₃ is slightly ferroelectric here in r²SCAN+rVV10 and PBEsol, but not in the LDA, so a change that undoes this can raise its permittivity. The real crystal isn't polar even when cold, because of its ions' quantum motion, which is left out here."], "members": [{"member": "Hf", "note": "By formal charges, its ions' shifts give a polarisation in µC/cm² of 15.4 in r²SCAN+rVV10, 16.6 in PBEsol and 13.3 in the LDA. Its own record lists a doubt.", "r²SCAN+rVV10": 15.6, "PBEsol": 13.3, "LDA": 10.3}, {"member": "Zr", "note": "By formal charges, its ions' shifts give a polarisation in µC/cm² of 16.4 in r²SCAN+rVV10, 17.7 in PBEsol and 14.2 in the LDA. Its own record lists a doubt.", "r²SCAN+rVV10": 14.7, "PBEsol": 12.2, "LDA": 10.0}], "agreement": {"margin": 0.4, "all methods": {"on_each_member's_sign": {"agree": 2, "disagree": 0}, "on_each_pair's_order": {"agree": 0, "disagree": 0, "too_close_to_tell": 1}}, "PBEsol against r²SCAN+rVV10": {"on_each_member's_sign": {"agree": 2, "disagree": 0}, "on_each_pair's_order": {"agree": 1, "disagree": 0}, "mean_difference": -2.4, "mean_absolute_difference_as_percent_of_the_mean_size": 15.8, "mean_absolute_difference_in_changes_between_members_as_percent_of_their_mean_size": 22.2}, "LDA against r²SCAN+rVV10": {"on_each_member's_sign": {"agree": 2, "disagree": 0}, "on_each_pair's_order": {"agree": 0, "disagree": 0, "too_close_to_tell": 1}, "mean_difference": -5.0, "mean_absolute_difference_as_percent_of_the_mean_size": 33.0, "mean_absolute_difference_in_changes_between_members_as_percent_of_their_mean_size": 66.7}}}, {"quantity": "1000 over the mean static permittivity", "methods_and_checks": ["DFT in VASP at 0 K, in small ordered cells, from structures that the learned potential PET-MAD proposed. Each functional has its own relaxations. A ferroelectric cell's permittivity is that of one frozen domain. So a dopant or strain that makes it more polar can lower it here, and yet raise it at room temperature, by bringing the Curie point nearer. No such permittivity has a check against measurements. Of the checks against measurements that bear on such cells, r²SCAN+rVV10 passed 2 and missed 4, as the members' records say. It missed the check of changes with doping and alloying. A doped cell is one arrangement in one shape of cell, either of which can decide the sign of a change. Undoped SrTiO₃ is slightly ferroelectric here in r²SCAN+rVV10 and PBEsol, but not in the LDA, so a change that undoes this can raise its permittivity. The real crystal isn't polar even when cold, because of its ions' quantum motion, which is left out here."], "members": [{"member": "Hf", "note": "By formal charges, its ions' shifts give a polarisation in µC/cm² of 15.4 in r²SCAN+rVV10, 16.6 in PBEsol and 13.3 in the LDA. Its own record lists a doubt.", "r²SCAN+rVV10": 16.3, "PBEsol": 14.6, "LDA": 11.9}, {"member": "Zr", "note": "By formal charges, its ions' shifts give a polarisation in µC/cm² of 16.4 in r²SCAN+rVV10, 17.7 in PBEsol and 14.2 in the LDA. Its own record lists a doubt.", "r²SCAN+rVV10": 15.5, "PBEsol": 13.3, "LDA": 11.8}], "agreement": {"margin": 0.4, "all methods": {"on_each_member's_sign": {"agree": 2, "disagree": 0}, "on_each_pair's_order": {"agree": 0, "disagree": 0, "too_close_to_tell": 1}}, "PBEsol against r²SCAN+rVV10": {"on_each_member's_sign": {"agree": 2, "disagree": 0}, "on_each_pair's_order": {"agree": 1, "disagree": 0}, "mean_difference": -1.95, "mean_absolute_difference_as_percent_of_the_mean_size": 12.3, "mean_absolute_difference_in_changes_between_members_as_percent_of_their_mean_size": 62.5}, "LDA against r²SCAN+rVV10": {"on_each_member's_sign": {"agree": 2, "disagree": 0}, "on_each_pair's_order": {"agree": 0, "disagree": 0, "too_close_to_tell": 1}, "mean_difference": -4.05, "mean_absolute_difference_as_percent_of_the_mean_size": 25.5, "mean_absolute_difference_in_changes_between_members_as_percent_of_their_mean_size": 87.5}}}, {"quantity": "the permittivity between fields of ±1 MV/cm normal to the film", "methods_and_checks": ["DFT in VASP at 0 K, in small ordered cells, from structures that the learned potential PET-MAD proposed. Each functional has its own relaxations. Of the checks against measurements that bear on such cells, r²SCAN+rVV10 passed none and missed 1, as the members' records say. A doped cell is one arrangement in one shape of cell, either of which can decide the sign of a change."], "members": [{"member": "Hf", "note": "The field switches it in the LDA. Its own record lists a doubt.", "r²SCAN+rVV10": 67.0, "PBEsol": 77.4, "LDA": 185.0}, {"member": "Zr", "note": "The field switches it in the LDA. Its own record lists a doubt.", "r²SCAN+rVV10": 70.4, "PBEsol": 82.8, "LDA": 195.0}], "agreement": {"margin": 2.1, "all methods": {"on_each_member's_sign": {"agree": 2, "disagree": 0}, "on_each_pair's_order": {"agree": 1, "disagree": 0}}, "PBEsol against r²SCAN+rVV10": {"on_each_member's_sign": {"agree": 2, "disagree": 0}, "on_each_pair's_order": {"agree": 1, "disagree": 0}, "mean_difference": 11.4, "mean_absolute_difference_as_percent_of_the_mean_size": 16.6, "mean_absolute_difference_in_changes_between_members_as_percent_of_their_mean_size": 58.8}, "LDA against r²SCAN+rVV10": {"on_each_member's_sign": {"agree": 2, "disagree": 0}, "on_each_pair's_order": {"agree": 1, "disagree": 0}, "mean_difference": 121.0, "mean_absolute_difference_as_percent_of_the_mean_size": 176.6, "mean_absolute_difference_in_changes_between_members_as_percent_of_their_mean_size": 194.1}}}, {"quantity": "the gap, in eV", "methods_and_checks": ["DFT in VASP at 0 K, in small ordered cells, from structures that the learned potential PET-MAD proposed. Each functional has its own relaxations, but for the hybrids and any G₀W₀, which are on the r²SCAN+rVV10 structures. Of the checks against measurements that bear on such cells, HSE06 passed 1 and missed none, as the members' records say. A doped cell is one arrangement in one shape of cell, either of which can decide the sign of a change."], "members": [{"member": "Hf", "note": "Its own record lists a doubt.", "r²SCAN+rVV10": 2.86, "PBEsol": 2.52, "LDA": 2.31, "HSE06": 4.0, "dielectric-dependent hybrid": 4.14}, {"member": "Zr", "note": "Its own record lists a doubt.", "r²SCAN+rVV10": 2.89, "PBEsol": 2.54, "LDA": 2.34, "HSE06": 4.03, "dielectric-dependent hybrid": 4.16}], "agreement": {"margin": 0.02, "all methods": {"on_each_member's_sign": {"agree": 2, "disagree": 0}, "on_each_pair's_order": {"agree": 0, "disagree": 0, "too_close_to_tell": 1}}, "PBEsol against r²SCAN+rVV10": {"on_each_member's_sign": {"agree": 2, "disagree": 0}, "on_each_pair's_order": {"agree": 0, "disagree": 0, "too_close_to_tell": 1}, "mean_difference": -0.345, "mean_absolute_difference_as_percent_of_the_mean_size": 12.0, "mean_absolute_difference_in_changes_between_members_as_percent_of_their_mean_size": 33.3}, "LDA against r²SCAN+rVV10": {"on_each_member's_sign": {"agree": 2, "disagree": 0}, "on_each_pair's_order": {"agree": 1, "disagree": 0}, "mean_difference": -0.55, "mean_absolute_difference_as_percent_of_the_mean_size": 19.1, "mean_absolute_difference_in_changes_between_members_as_percent_of_their_mean_size": 0.0}, "HSE06 against r²SCAN+rVV10": {"on_each_member's_sign": {"agree": 2, "disagree": 0}, "on_each_pair's_order": {"agree": 1, "disagree": 0}, "mean_difference": 1.14, "mean_absolute_difference_as_percent_of_the_mean_size": 39.7, "mean_absolute_difference_in_changes_between_members_as_percent_of_their_mean_size": 0.0}, "dielectric-dependent hybrid against r²SCAN+rVV10": {"on_each_member's_sign": {"agree": 2, "disagree": 0}, "on_each_pair's_order": {"agree": 0, "disagree": 0, "too_close_to_tell": 1}, "mean_difference": 1.27, "mean_absolute_difference_as_percent_of_the_mean_size": 44.3, "mean_absolute_difference_in_changes_between_members_as_percent_of_their_mean_size": 33.3}}}]}